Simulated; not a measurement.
{"formula": "Cs4RbF6", "space_group": "R-3c", "property": "refractive index and optical absorption", "method": {"name": "r²SCAN by independent particles, moved to HSE06's gap, without excitons, local fields, phonons or spin–orbit coupling", "program": "dft", "known_error": "Our tests don't cover a spectrum that fails its checks."}, "notes": ["Coordinates of k are in the reciprocal axes of the conventional cell.", "The remaining notes are on the crystal's structure and ground state.", "By the formula's charges, its anions' p bands have holes, which r²SCAN tends to spread too far. A real crystal would probably trap those, on single anions or between two, and so have a wider gap.", "r²SCAN can choose the wrong magnetic order, or give one to a crystal that really has none."], "caution": "Some of these results are doubtful; see the notes after them.", "values": {"refractive_index_at_589_nm": null, "onset_of_direct_absorption_at_1_per_μm_eV": null}, "structure": {"cell": {"a": 11.552, "c": 14.417}, "sites": [["Cs", "6a", 0, 0, 0.25], ["Cs", "18e", 0.3722, 0, 0.25], ["Rb", "6b", 0, 0, 0], ["F", "36f", 0.0221, 0.1928, 0.3846]], "relaxed_in": "r²SCAN", "starting_structure": "a calculated one from the Alexandria database"}, "ground_state": {"method": "r²SCAN", "program": "dft", "energy_above_hull_meV_per_atom": 54, "magnetic_order": "ferromagnetic", "kind_of_order_is_decided_in_this_method": false}, "notes_on_the_results": {"notes": ["The unshifted direct gap is under 0.15 eV. The dipoles grow as one over that gap, and a shift doesn't shrink them, so the absorption near the edge can be far too high. So none of the figures in these notes is given as a value.", "Optical spectrum by independent particles, in the DFT code with r²SCAN, without excitons, local fields, phonons or spin–orbit coupling. Every transition is moved up by 0.28 eV, which makes the least direct gap 0.34 eV, as in HSE06. That is also its band gap, to within 0.02 eV.", "The transition across r²SCAN's least direct gap, at the zone-boundary point k = (0, 0.5, 1), is forbidden or nearly so: its Kane energy 2|p|²/m is under 0.01 eV. No transition at that point up to 3.0 eV higher has a mean Kane energy of 1 eV. But absorption is strong just above that gap, from transitions at other k-points, so this one doesn't describe the edge, which is given no Kane energy.", "Averaged over polarisations, absorption reaches 1 per μm (10⁴ cm⁻¹) at 0.35 eV, which is 0.02 eV above the band gap of 0.33 eV, and 10 per μm at 0.42 eV. At 589 nm (2.10 eV) there is none.", "The polarisations' onsets lie close together: their spread, from where one reaches 1 per μm to where all do, is 0.01 eV.", "Up to 7 eV, the mean ε₂, smoothed by 0.1 eV, has a peak of 18 at 0.5 eV.", "With the ions held, the mean permittivity is 11.99 in the static limit, for a long-wave index of 3.46 and a birefringence of 1.113. At 589 nm the mean refractive index is 1.19 (1.26 across c and 1.03 along c), with a birefringence of 0.236. That photon's energy lies above the direct gap, so the index there is the real part of a complex one, and can change fast with the wavelength. The mean index rises by 0.2368 from 656 to 486 nm, for an Abbe number of 0.8, which doesn't count, since the crystal absorbs at or near those wavelengths.", "Sunlight (AM1.5G) offers 68.3 mA/cm² above the band gap of 0.33 eV, of which a film 500 nm thick on a mirror, with no reflection at its front, absorbs 36.0. With only the radiative loss of a perfect absorber with that gap, the film's efficiency would be 3.0%.", "The shift exceeds the gap that it corrects, so the strength of the absorption near the edge is uncertain. In a magnet one shift for all transitions is crude, and those within an ion's own shell, which colour many such crystals, are missing.", "The remaining notes are on the crystal's structure and ground state.", "The magnetic order is undecided, since the lowest states are too close to rank with confidence."]}, "run_times": {"this_property": ["HSE06 single point with band energies, 2 runs (22 atoms, 3×3×3 k-mesh, bands at 6 k-points, spin-polarised): 1.9 to 2.3 min each on 16 vCPUs (Intel Xeon).", "r²SCAN single point with independent-particle optics (22 atoms, 196 k-points, 98-point k-mesh for the optics, 189 bands, k·p interpolation between the k-points, spin-polarised): 70 s on 16 vCPUs (Intel Xeon).", "r²SCAN single point with independent-particle optics (22 atoms, 196 k-points, 1 k-point for the optics, 28 empty bands, spin-polarised): 40 s on 16 vCPUs (AMD EPYC).", "Together these used 97 vCPU-minutes."]}}